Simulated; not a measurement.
{"formula": "RhPSe", "space_group": "P2_13", "property": "point defect", "of": {"defect": "N on Se's site"}, "method": {"name": "HSE06 supercell at one k-point, with the atoms held where r²SCAN left them after a search in PBEsol, and corrected for its size", "program": "VASP 6.6.1, with our DFT code for the band gap and the permittivities, our DFT code for the step to the valence-band top, and pydefect 0.10.1 for the correction", "known_error": "Only two deep acceptors' levels were checked, which were 0.06 and 0.13 eV deeper than measured. Any check of this hybrid's levels against measurement, here or in the notes, used r²SCAN's step from the supercell's highest filled level to the valence-band top. None was repeated with the hybrid's own step, which is used here. That step is calculated in our DFT code, and is taken to be the same in VASP."}, "notes": ["Charges from +1 to −1 were calculated, in a supercell of 48 atoms whose images lie 10.1 Å apart. There, at one mean-value k-point, away from Γ, VASP relaxed nine defect structures with PBEsol, and then, with r²SCAN, the best at each charge that the defect held. A relaxation stops, often at its first step in the second functional, once it is predicted to gain under 4 meV more in the first or 8 meV in the second, and that gain is counted. One that runs out of steps may have up to 50 meV left. The size correction (after Kumagai and Oba) uses a static permittivity of 20.", "Only the nearest neighbours are listed, so longer bonds may be left out.", "The remaining notes are on the crystal's structure and ground state.", "A real form can lie above another if it is made at high pressure or temperature. DFT can also misrank two forms, as r²SCAN puts rutile above anatase, and hcp Co above bcc.", "The gap in r²SCAN is typically 20 to 30% too narrow, by our tests."], "structure": {"cell": {"a": 5.826}, "sites": [["Rh", "4a", 0.0138, 0.0138, 0.0138], ["P", "4a", 0.6135, 0.6135, 0.6135], ["Se", "4a", 0.3847, 0.3847, 0.3847]], "relaxed_in": "r²SCAN", "starting_structure": "a calculated one from the Materials Project"}, "values": {"host_band_gap_eV": 1.85, "stable_charges": [1, 0, -1], "transition_levels": [{"charges": "+1/0", "above_valence_band_eV": null, "below_conduction_band_eV": null}, {"charges": "0/-1", "above_valence_band_eV": null, "below_conduction_band_eV": null}]}, "ground_state": {"method": "r²SCAN", "program": "our DFT code", "energy_above_hull_meV_per_atom": 20, "magnetic_order": "none"}, "notes_on_the_results": {"notes": ["VASP then ran HSE06 on three of the defect's structures and on the perfect cell, with the atoms held. Those are the states that were stable in r²SCAN or might become so, and the hybrid hasn't tested any other charge. The valence-band top is the perfect cell's highest level, moved by HSE06's own step from its k-point to the true top, and the gap of 1.8 eV is HSE06's by our DFT code. The step from the perfect cell's highest filled level to the valence-band top is 0.36 eV, by two HSE06 runs in our DFT code on r²SCAN's structures: the perfect supercell at its one k-point, and the crystal's own cell on a k-mesh. Having only one k-point shifts that level, usually downwards through the exact exchange, and counting the step from it cancels that error.", "As the Fermi level rises through the gap, the defect's charge goes from +1 to 0, then −1.", "At a charge of −1, it has 1 P at 1.71 Å and 3 Rh at 2.45 to 2.47 Å, where Se had 1 P at 2.31 Å and 3 Rh at 2.51 Å. At a charge of 0, with one unpaired electron and 39% of the atoms' spin on one N, it has 1 P at 1.66 Å and 3 Rh at 2.37 to 2.69 Å, where Se had 1 P at 2.31 Å and 3 Rh at 2.51 Å, and lies 0.3 Å off the site. At a charge of +1, it has 1 P at 1.63 Å and 2 Rh at 2.29 to 2.45 Å, where Se had 1 P at 2.31 Å and 3 Rh at 2.51 Å (of which 1 Rh is now 2.92 Å away), and lies 0.4 Å off the site.", "The charge 0 came out stable by no more than this method's error, so it may not be stable at all.", "With two or more holes, this defect may have a lower structure than the search found, since the atoms around it can then bond or move in more ways than were tried. So the values that this is likeliest to change aren't given, and the others are for the structures that were found.", "The remaining notes are on the crystal's structure and ground state.", "The crystal lies 20 meV per atom above another structure of this formula, one from Alexandria in space group Pca2_1."]}, "run_times": {"this_property": ["Our DFT code, r²SCAN single point (12 atoms, 54 k-points): 7 s on 4 vCPUs (AMD EPYC).", "Our DFT code, HSE06 single point with band energies (12 atoms, 5×5×5 k-mesh, bands at 3 k-points): 1.7 min on 16 vCPUs (AMD EPYC).", "Our DFT code, r²SCAN single point with band energies (12 atoms, 5×5×5 k-mesh, bands at 4 k-points): 11 s on 4 vCPUs (AMD EPYC).", "Our DFT code, r²SCAN DFPT Γ-point phonons, permittivity and Born charges with their ground state (12 atoms, 5×5×5 k-mesh, further k-points of its own for the field's response): 39 s on 16 vCPUs (AMD EPYC).", "pydefect, finite-size charge corrections, 10 runs: 1 to 2 s each on 4 vCPUs, summing to 19 s.", "Our DFT code, HSE06 single point of the perfect supercell for the step to the valence-band top (48 atoms, 1 k-point): 15 s on 16 vCPUs (Intel Xeon).", "Our DFT code, HSE06 single point with band edges for the step to the valence-band top (12 atoms, 125 k-points): 13 s on 16 vCPUs (Intel Xeon).", "Its runs, timed or not, include those on the perfect crystal, and the semilocal search for the defect's structures."]}}